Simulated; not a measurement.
{"formula": "CrPd6Ag", "space_group": "P4/mmm", "property": "altermagnetism and spin splitting", "method": {"name": "r²SCAN", "program": "dft", "known_error": "Its classing of a given order agreed with a second analysis for all 137 antiferromagnets in our tests, so it is as sure as the calculated order and structure."}, "notes": ["In the calculated order, spins are opposed in all of the Cr–Cr pairs at 3.93 Å and in none at 5.55 Å. The real crystal's pattern can be another.", "The remaining notes are on the crystal's structure and ground state.", "r²SCAN puts the magnetic metals Cr, Fe and Co too low in energy beside many of their compounds, so one that has been made can seem unstable, most of all where that element is among its competing phases.", "r²SCAN can give a metal moments that are too large, or that the real one lacks, and can choose the wrong order."], "structure": {"cell": {"a": 3.927, "c": 7.821}, "sites": [["Cr", "1a", 0, 0, 0], ["Pd", "1c", 0.5, 0.5, 0], ["Pd", "1d", 0.5, 0.5, 0.5], ["Pd", "4i", 0, 0.5, 0.2417], ["Ag", "1b", 0, 0, 0.5]], "relaxed_in": "r²SCAN", "starting_structure": "a calculated one from the Alexandria database"}, "values": {"is_altermagnet": false, "largest_spin_moment_within_a_sphere_μB": 3.29}, "ground_state": {"method": "r²SCAN", "program": "dft", "energy_above_hull_meV_per_atom": 5, "magnetic_order": "antiferromagnetic"}, "notes_on_the_results": {"notes": ["It isn't an altermagnet, since a translation takes one spin's atoms to the other's, which makes the two spins' bands the same at every k-point. None of the orders that were searched is one."]}}